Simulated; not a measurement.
{"formula": "BaLa2S4", "space_group": "Cmcm", "property": "effective masses", "method": {"name": "r²SCAN+rVV10 without spin–orbit coupling or phonons, as the bare bands' conductivity masses, averaged over each edge's carriers at 300 K", "program": "The DFT code and BoltzTraP2 26.3.1", "known_error": "In our tests against HSE06 with spin–orbit coupling, r²SCAN's mean masses were 8% off for the electrons of 12 semiconductors and 13% off for the holes of nine, which were mostly too light."}, "notes": ["A carrier's mass is the harmonic mean over directions.", "The distance to the next band is the least at one k-point, among the states within 0.1 eV of the edge.", "Coordinates of k are in the reciprocal axes of the conventional cell.", "The remaining notes are on the crystal's structure and ground state.", "The gap in r²SCAN+rVV10 is typically 20 to 30% too narrow, by our tests."], "caution": "The crystal's structure or ground state is in some doubt; see the notes after the results.", "structure": {"cell": {"a": 4.213, "b": 13.908, "c": 13.899}, "sites": [["Ba", "4c", 0, 0.1131, 0.25], ["La", "8f", 0, 0.3665, 0.0695], ["S", "4a", 0, 0, 0], ["S", "4c", 0, 0.4533, 0.25], ["S", "8f", 0, 0.2677, 0.6143]], "relaxed_in": "r²SCAN+rVV10", "starting_structure": "a calculated one from the Alexandria database"}, "values": {"electron_mass_mₑ": 0.67, "electron_masses_by_direction_mₑ": {"along a": 0.41, "along b": 0.74, "along c": 1.4}, "electron_density_of_states_mass_mₑ": 0.75, "effective_density_of_conduction_states_at_300_K_per_cm3": 1.6e+19, "conduction_bottom_at": "zone-boundary point k = (0, 1, 0)", "distance_to_the_next_conduction_band_eV": 0.08, "hole_mass_mₑ": 2.0, "hole_masses_by_direction_mₑ": {"along c": 0.82, "along a": 6.3, "along b": 9.0}, "hole_density_of_states_mass_mₑ": 4.1, "effective_density_of_valence_states_at_300_K_per_cm3": 2e+20, "valence_top_at": "Γ", "distance_to_the_next_valence_band_eV": 0.04}, "ground_state": {"method": "r²SCAN+rVV10", "program": "dft", "energy_above_hull_meV_per_atom": 38, "magnetic_order": "none"}, "notes_on_the_results": {"notes": ["The remaining notes are on the crystal's structure and ground state.", "The crystal lies 38 meV per atom above another structure of this formula, one built by analogy with a form of BaNd₂S₄, in space group Pnma."]}, "run_times": {"this_property": ["r²SCAN+rVV10 single point with band energies, 6 runs (14 atoms, 24 k-points): from 9 s (bands at 40 k-points) to 40 s (bands at 320 k-points) on 16 vCPUs (AMD EPYC), summing to 2.6 min.", "BoltzTraP2, band interpolation and Boltzmann transport (14 atoms, 8 bands, 562 irreducible k-points): 15 s on 4 vCPUs (AMD EPYC).", "Together these used 42 vCPU-minutes."]}}